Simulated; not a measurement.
{"material": "amorphous SiO₂/largely crystalline HfO₂ with an oxide layer of 50% P and 50% U", "family": "dipole layers between amorphous silica and largely crystalline hafnia", "design": {"dopant": "U", "codopant": "P", "share": 50}, "added_cations_1e14_per_cm2": {"P": 3.63, "U": 3.63}, "method": "Learned potentials made this structure. NEP89 quenched the two films, and PET-MAD relaxed them, and then, with every mass set to 25 u, melted the middle of the stack at 5000 K, held it at 3200 K for 4.5 ps, cooled it to 1400 K in 9 ps and then to 100 K, and relaxed it. r²SCAN at 500 eV (PAW, Γ point, dipole correction) then relaxed it for up to 12 steps, towards 0.12 eV/Å. Atoms tagged 0 stayed where the potentials put them, and those tagged 2 moved as one body. The undoped stacks' and crystalline oxides' values were calculated beforehand in the DFT code, with the same PAW files. A threshold shift is the vacuum step of a blank, which is the same stack with a layer of HfO₂, less this stack's. In trials with P alone, no chain of bonds joined the silica to the hafnia in 3 of 16 cells. The shift of such a cell is that of two separate faces with the oxide between them, and not of a bonded gate stack.", "check_against_measurements": "This method missed its check: for six elements, differences between mean shifts were 0.32 V off, where 0.25 was allowed and predicting no change gives 0.44. That supports a large change's direction, and not its size. The other quantities are unchecked. No measured shift was compared for P. No measured shift was compared for U.", "limits": "There is no silicon channel, gate metal or fixed charge, and the layer was put at the interface by hand. The potentials have no explicit long-range electrostatics. PET-MAD's energies favour large dipoles more than r²SCAN's do, so it probably exaggerates differences between layers. The slab's free faces can set its gap. The melt's height is fixed by an assumed volume for each oxide, which the added thickness mostly repeats.", "note": "This is one small glass. Its step scatters from glass to glass by 0.6 to 1.2 V, depending on the layer, so only the mean of many is a prediction. A state's shares are as the DFT code divides it among the atoms, and another division would give other shares.", "zero_of_the_shifts": "The blank only adds HfO₂ to HfO₂, which should shift nothing, yet its vacuum step lies 0.26 ± 0.05 V from that of the stack with no layer, for an unknown cause. So the zero of these shifts is unsure by about that much, and those from the blank were mostly more negative than the measured ones.", "threshold_shift_of_all_cells_V": {"mean": -0.467, "standard_error": 0.073, "cells": 119, "mean_from_the_stack_with_no_layer": -0.19}, "r2SCAN": {"vacuum_step_hafnia_less_silica_eV": -2.234, "slab_gap_eV": 1.351, "highest_filled_state_shares": {"O": 0.76, "Si": 0.02, "Hf": 0.0, "U": 0.22, "P": 0.0}, "lowest_empty_state_shares": {"O": 0.1, "Si": 0.0, "Hf": 0.0, "U": 0.9, "P": 0.0}, "threshold_shift_V": 1.35, "largest_force_left_eV_per_angstrom": 0.116, "dopants": {"P": {"effective_coordination_number": 3.97, "oxygen_bond_angstrom": 1.542, "share_of_its_oxygens_on_Si": 0.0, "share_of_its_oxygens_on_Hf": 0.62}, "U": {"effective_coordination_number": 4.14, "oxygen_bond_angstrom": 1.994, "share_of_its_oxygens_on_Si": 0.21, "share_of_its_oxygens_on_Hf": 0.37}}, "Si_O_Si_bridges": 46, "oxygens_on_one_Si": 4, "O_O_bonds": 0}, "structure_from_the_learned_potentials": {"cell_angstrom": [10.5, 10.5, 31.0], "elements": "O Si O O O O Si O O O Si O O Si O O Si Si Si O O Si O O O Si Si O Si O O O Si O O Si Si O O Si O Si O Si O O O O Si Si O O Si O O Si O O Si O O O O O O O Si O O O Si O O O Hf O O O O O Hf O O Hf O O Hf O O O Hf O O O Hf O O O Hf O Hf O O O O O O O O O O O Hf O O Hf Hf Hf O O Hf O O Hf Hf Hf Hf Hf Hf Hf O O O Hf Hf Hf O O O O O O Hf O O O U O O U P O P P O O O O O O O O O P O O O O O O O U U O", "tags": "010010001011001101110100101100110100100110001000000100100001011101101111112212221112112212212112212111222112122222112122222121222111111121111212111111111111111111111111111111", "positions_angstrom": [[7.891, 5.193, 6.637], [9.364, 1.778, 10.674], [6.822, 0.282, 8.367], [1.609, 0.13, 8.318], [1.754, 2.07, 10.538], [0.536, 1.276, 6.196], [8.693, 3.921, 7.301], [8.406, 7.182, 8.338], [6.239, 9.483, 12.533], [0.491, 7.145, 8.231], [8.838, 4.644, 10.419], [7.831, 1.734, 10.174], [2.058, 3.404, 5.687], [9.74, 7.282, 9.277], [9.633, 6.094, 10.427], [7.109, 8.864, 10.146], [4.563, 2.6, 8.576], [2.369, 7.986, 11.839], [4.186, 4.123, 13.282], [7.296, 4.769, 10.9], [5.439, 8.671, 8.07], [10.019, 9.368, 11.44], [3.94, 5.146, 5.549], [1.858, 6.798, 5.958], [2.654, 4.754, 9.978], [4.308, 0.776, 6.247], [6.026, 5.722, 11.27], [4.56, 2.79, 16.435], [6.03, 9.64, 9.221], [7.02, 7.79, 6.164], [6.8, 0.308, 17.957], [4.542, 0.739, 12.989], [7.302, 1.797, 8.633], [9.871, 8.756, 9.931], [4.41, 7.724, 5.803], [0.564, 7.515, 6.634], [7.252, 8.51, 11.728], [9.622, 7.086, 6.007], [4.414, 2.258, 5.498], [2.822, 3.313, 10.745], [1.003, 8.915, 11.876], [1.221, 1.483, 9.12], [6.127, 2.892, 8.674], [3.434, 6.524, 6.284], [5.074, 5.145, 12.419], [3.928, 3.719, 7.621], [5.436, 10.142, 5.89], [4.317, 1.161, 7.839], [8.194, 6.815, 6.758], [3.628, 3.622, 6.032], [8.135, 2.38, 7.349], [2.313, 6.92, 13.022], [0.884, 2.815, 6.616], [3.536, 6.479, 7.894], [10.126, 1.43, 9.289], [1.424, 10.497, 6.696], [8.848, 4.271, 8.862], [2.868, 0.084, 5.959], [5.616, 8.594, 6.454], [9.558, 3.349, 11.176], [0.703, 9.109, 6.377], [6.735, 7.013, 11.906], [3.045, 3.473, 12.317], [4.986, 10.267, 10.325], [10.112, 3.799, 6.528], [4.127, 2.627, 10.097], [3.454, 6.138, 9.525], [1.507, 2.741, 8.133], [5.028, 6.025, 10.006], [8.77, 8.707, 12.258], [4.806, 10.021, 11.949], [2.678, 7.318, 10.355], [6.886, 8.159, 18.173], [3.396, 4.487, 17.901], [10.058, 0.649, 23.972], [8.31, 10.033, 23.685], [4.717, 8.791, 19.511], [6.558, 9.711, 25.497], [8.309, 7.309, 23.493], [8.305, 2.06, 23.486], [10.112, 4.799, 19.46], [6.446, 6.241, 21.836], [3.584, 6.967, 17.503], [4.807, 8.563, 25.074], [10.158, 6.17, 21.897], [9.046, 5.533, 17.78], [1.306, 8.565, 25.078], [1.306, 4.786, 23.688], [1.054, 6.169, 15.547], [4.807, 10.034, 23.683], [8.306, 3.31, 25.072], [9.072, 10.133, 19.608], [8.308, 4.784, 23.686], [1.934, 2.973, 16.542], [8.39, 7.066, 21.397], [3.058, 2.018, 25.441], [3.062, 7.269, 25.45], [9.898, 8.711, 21.605], [6.557, 5.898, 23.977], [2.955, 3.402, 21.556], [2.977, 10.224, 19.922], [7.749, 1.912, 19.516], [4.805, 4.786, 23.686], [6.554, 7.27, 25.445], [6.556, 2.018, 25.439], [3.066, 6.182, 21.774], [6.621, 3.365, 21.66], [4.803, 7.31, 23.49], [2.965, 8.692, 21.324], [4.805, 2.06, 23.486], [10.054, 2.017, 25.444], [1.306, 10.035, 23.685], [3.057, 0.649, 23.971], [1.304, 7.312, 23.495], [4.79, 0.738, 19.948], [8.369, 2.208, 21.405], [8.308, 8.562, 25.076], [3.016, 4.725, 19.988], [3.056, 9.711, 25.498], [1.304, 2.062, 23.488], [4.806, 3.31, 25.071], [10.059, 9.709, 25.501], [10.054, 7.267, 25.454], [1.327, 7.356, 21.355], [10.056, 5.9, 23.979], [1.184, 2.259, 21.332], [1.305, 3.313, 25.074], [6.559, 0.647, 23.97], [3.056, 5.901, 23.978], [8.267, 1.912, 17.511], [6.648, 0.792, 21.737], [10.023, 1.059, 21.914], [4.797, 3.589, 19.928], [6.328, 4.833, 20.301], [4.717, 7.594, 21.275], [4.762, 2.2, 21.378], [6.556, 4.459, 25.499], [9.228, 7.659, 19.577], [6.783, 8.639, 21.083], [8.3, 5.322, 20.328], [1.288, 0.944, 19.797], [10.056, 4.458, 25.502], [0.917, 1.932, 18.009], [3.055, 4.459, 25.501], [7.728, 3.71, 16.662], [9.921, 0.991, 17.067], [6.671, 10.153, 19.711], [4.749, 6.184, 19.857], [3.015, 0.874, 21.766], [2.735, 6.606, 15.152], [7.686, 5.168, 17.175], [9.938, 3.466, 21.11], [9.92, 8.968, 20.05], [3.202, 9.773, 16.471], [2.566, 10.059, 17.84], [2.354, 8.786, 15.7], [1.312, 6.03, 19.811], [3.124, 2.01, 18.353], [4.69, 9.354, 16.66], [9.787, 3.119, 18.335], [0.934, 8.861, 19.763], [6.575, 5.181, 18.312], [1.373, 3.537, 19.547], [3.306, 3.084, 17.276], [6.953, 1.31, 15.599], [3.415, 4.676, 14.553], [5.29, 3.043, 13.817], [9.787, 0.503, 11.608], [3.597, 8.999, 12.124], [7.051, 6.192, 16.246], [4.535, 7.07, 15.149], [5.206, 1.341, 14.9], [5.357, 7.344, 17.584], [3.315, 0.568, 15.605]]}, "structure_after_r2SCAN": {"cell_angstrom": [10.5, 10.5, 31.0], "elements": "O Si O O O O Si O O O Si O O Si O O Si Si Si O O Si O O O Si Si O Si O O O Si O O Si Si O O Si O Si O Si O O O O Si Si O O Si O O Si O O Si O O O O O O O Si O O O Si O O O Hf O O O O O Hf O O Hf O O Hf O O O Hf O O O Hf O O O Hf O Hf O O O O O O O O O O O Hf O O Hf Hf Hf O O Hf O O Hf Hf Hf Hf Hf Hf Hf O O O Hf Hf Hf O O O O O O Hf O O O U O O U P O P P O O O O O O O O O P O O O O O O O U U O", "tags": "010010001011001101110100101100110100100110001000000100100001011101101111112212221112112212212112212111222112122222112122222121222111111121111212111111111111111111111111111111", "positions_angstrom": [[7.891, 5.193, 6.637], [9.352, 1.8, 10.674], [6.822, 0.282, 8.367], [1.609, 0.13, 8.318], [1.756, 2.077, 10.532], [0.536, 1.276, 6.196], [8.693, 3.921, 7.301], [8.406, 7.182, 8.338], [6.22, 9.478, 12.528], [0.491, 7.145, 8.231], [8.83, 4.657, 10.412], [7.824, 1.75, 10.173], [2.058, 3.404, 5.687], [9.74, 7.282, 9.277], [9.632, 6.104, 10.431], [7.1, 8.858, 10.154], [4.563, 2.6, 8.576], [2.324, 8.029, 11.732], [4.031, 4.228, 13.258], [7.284, 4.789, 10.887], [5.439, 8.671, 8.07], [9.993, 9.399, 11.413], [3.94, 5.146, 5.549], [1.858, 6.798, 5.958], [2.613, 4.786, 9.926], [4.308, 0.776, 6.247], [6.012, 5.722, 11.278], [4.089, 2.836, 16.351], [6.03, 9.64, 9.221], [7.02, 7.79, 6.164], [6.065, 0.709, 17.607], [4.476, 0.698, 12.962], [7.302, 1.797, 8.633], [9.849, 8.764, 9.917], [4.41, 7.724, 5.803], [0.564, 7.515, 6.634], [7.243, 8.504, 11.733], [9.622, 7.086, 6.007], [4.414, 2.258, 5.498], [2.782, 3.355, 10.7], [1.013, 9.011, 11.804], [1.221, 1.483, 9.12], [6.127, 2.892, 8.674], [3.434, 6.524, 6.284], [5.085, 5.105, 12.435], [3.928, 3.719, 7.621], [5.436, 10.142, 5.89], [4.317, 1.161, 7.839], [8.194, 6.815, 6.758], [3.628, 3.622, 6.032], [8.135, 2.38, 7.349], [2.136, 6.916, 12.872], [0.884, 2.815, 6.616], [3.536, 6.479, 7.894], [10.126, 1.439, 9.298], [1.424, 10.497, 6.696], [8.848, 4.271, 8.862], [2.868, 0.084, 5.959], [5.616, 8.594, 6.454], [9.547, 3.367, 11.178], [0.703, 9.109, 6.377], [6.709, 7.014, 11.932], [2.915, 3.596, 12.274], [4.961, 10.247, 10.315], [10.112, 3.799, 6.528], [4.116, 2.678, 10.101], [3.438, 6.155, 9.5], [1.507, 2.741, 8.133], [4.994, 6.037, 10.037], [8.768, 8.706, 12.244], [4.793, 9.981, 11.927], [2.653, 7.367, 10.274], [6.36, 8.55, 17.744], [2.861, 4.736, 17.546], [9.446, 0.998, 23.605], [7.699, 10.382, 23.318], [4.201, 9.201, 19.131], [5.947, 10.06, 25.13], [7.697, 7.658, 23.126], [7.694, 2.408, 23.119], [9.52, 5.174, 19.132], [5.842, 6.573, 21.481], [3.055, 7.304, 17.252], [4.195, 8.912, 24.708], [9.567, 6.514, 21.52], [8.5, 5.839, 17.442], [0.695, 8.914, 24.711], [0.695, 5.135, 23.321], [0.669, 6.187, 15.302], [4.195, 10.383, 23.316], [7.695, 3.659, 24.705], [8.433, 10.388, 19.158], [7.696, 5.133, 23.319], [1.47, 3.157, 16.222], [7.784, 7.406, 21.036], [2.447, 2.367, 25.075], [2.45, 7.618, 25.083], [9.28, 9.06, 21.202], [5.946, 6.247, 23.61], [2.346, 3.772, 21.198], [2.38, 10.613, 19.508], [7.155, 2.174, 19.196], [4.193, 5.134, 23.32], [5.942, 7.619, 25.078], [5.945, 2.367, 25.073], [2.466, 6.547, 21.401], [6.01, 3.696, 21.297], [4.192, 7.659, 23.123], [2.383, 9.052, 20.881], [4.193, 2.408, 23.119], [9.442, 2.366, 25.078], [0.695, 10.384, 23.318], [2.445, 0.998, 23.604], [0.692, 7.661, 23.129], [4.202, 1.112, 19.623], [7.795, 2.607, 21.065], [7.697, 8.911, 24.709], [2.416, 5.086, 19.625], [2.444, 10.06, 25.131], [0.692, 2.411, 23.121], [4.194, 3.659, 24.705], [9.447, 10.058, 25.134], [9.443, 7.616, 25.087], [0.739, 7.72, 20.976], [9.445, 6.249, 23.613], [0.581, 2.59, 20.972], [0.694, 3.661, 24.707], [5.947, 0.996, 23.603], [2.444, 6.249, 23.612], [7.692, 2.22, 17.161], [6.055, 1.097, 21.372], [9.404, 1.407, 21.541], [4.195, 3.953, 19.584], [5.729, 5.186, 19.937], [4.149, 7.964, 20.898], [4.127, 2.582, 21.027], [5.945, 4.807, 25.133], [8.65, 7.917, 19.208], [6.19, 8.951, 20.719], [7.697, 5.624, 19.997], [0.625, 1.257, 19.439], [9.445, 4.806, 25.135], [0.297, 2.29, 17.685], [2.443, 4.807, 25.135], [7.154, 4.026, 16.338], [9.35, 1.33, 16.729], [6.063, 10.558, 19.392], [4.187, 6.559, 19.492], [2.386, 1.238, 21.383], [2.337, 6.728, 14.993], [7.141, 5.488, 16.827], [9.365, 3.83, 20.795], [9.307, 9.259, 19.64], [2.61, 10.048, 16.046], [2.016, 10.337, 17.428], [1.854, 8.972, 15.318], [0.735, 6.39, 19.44], [2.497, 2.303, 18.191], [4.154, 9.769, 16.219], [9.158, 3.433, 18.062], [0.316, 9.18, 19.353], [6.014, 5.539, 17.945], [0.766, 3.897, 19.193], [2.786, 3.285, 17.04], [6.648, 1.494, 15.301], [3.273, 4.882, 14.495], [4.949, 3.028, 13.885], [9.749, 0.519, 11.607], [3.612, 8.925, 12.127], [6.576, 6.518, 15.876], [4.158, 7.359, 15.058], [4.794, 1.332, 14.915], [4.854, 7.694, 17.185], [2.699, 0.84, 15.165]]}, "run_times": ["melt and quench of 2 cells with the learned potential PET-MAD, 64 runs (174 atoms): 2,369 to 5,615 s each on 4 vCPUs (AMD EPYC, Intel Xeon).", "r²SCAN relaxation, 128 runs (174 atoms): 483 to 8,116 s each on 16 vCPUs (AMD EPYC, Intel Xeon).", "HSE06 single point, 4 runs (174 atoms): 619 to 844 s each on 16 vCPUs (AMD EPYC)."]}